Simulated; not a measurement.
{"formula": "La4BiNSe2", "space_group": "Cmcm", "property": "relaxed structure and formation energy", "method": {"name": "r²SCAN+rVV10", "program": "dft"}, "notes": ["A learned potential took the relaxation's first steps, and DFT finished it. No distortion of lower symmetry was looked for, except any that an order of spins or orbitals brings, so the crystal may be unstable against one.", "The values with spin–orbit coupling rest on a further run, with no atom moved. All the others leave it out.", "The hull is built from a list of measured and predicted phases of these elements, in the same method. Most of those were relaxed by a learned potential and then loosely by DFT, which in a few left the potential's cell as it was.", "Without spin–orbit coupling, which lowers free atoms of Tl, Pb, Bi and Po, the cohesive energy is too high.", "The states at the Fermi level are averaged over about 0.1 eV.", "A label such as La1 counts that element's sites, in the structure's order.", "The formation energy is relative to double hcp La, rhombohedral Bi, N₂ molecules and trigonal Se.", "Our list of phases has no other structure of this formula, so none was compared."], "values": {"formation_energy_eV_per_atom": -1.815, "energy_above_hull_meV_per_atom": 82, "cohesive_energy_eV_per_atom": 5.52, "band_gap_eV": 0.0, "states_at_fermi_level_per_eV_per_atom": 0.56, "unenhanced_sommerfeld_coefficient_mJ_per_K2_per_mol_of_atoms": 1.31, "density_g_per_cm3": 6.7, "volume_Å3_per_atom": 29.03, "magnetic_order": "none", "formation_energy_with_spin_orbit_eV_per_atom": -1.811, "band_gap_with_spin_orbit_eV": 0.0, "states_at_fermi_level_with_spin_orbit_per_eV_per_atom": 0.56, "dimensions_of_bonding": 3, "is_polar": false, "nearest_neighbours_Å": {"La–N": 2.29, "La–Se": 3.02, "La–Bi": 3.37}, "neighbours": {"La1": "4 Se at 3.02 Å and 2 Bi at 4.02 Å [LaSe₄ square]", "La2": "2 N at 2.49 Å (119° apart), 2 Se at 3.03 Å, 2 Bi at 3.37 Å and 4 La at 3.87 Å", "La3": "1 N at 2.29 Å, 3 Se (2 at 3.07 and 1 at 3.11 Å), 2 Bi at 3.41 Å and 3 La (1 at 3.62 and 2 at 3.87 Å)", "Bi": "8 La (2 at 3.37, 4 at 3.41 and 2 at 4.02 Å) [1 more La at 4.60 Å]", "N": "4 La (2 at 2.29 and 2 at 2.49 Å)", "Se": "6 La at 3.02 to 3.11 Å"}, "lowest_mixture_of_other_formulas": [{"formula": "LaSe", "space_group": "Fm-3m", "share_of_atoms": 0.5, "formation_energy_eV_per_atom": -2.274, "structure_is_from": "the Materials Project"}, {"formula": "La2BiN", "space_group": "P4/nmm", "share_of_atoms": 0.5, "formation_energy_eV_per_atom": -1.521, "structure_is_from": "the Materials Project"}], "energy_above_that_mixture_meV_per_atom": 82}, "structure": {"cell": {"a": 4.302, "b": 14.391, "c": 15.008}, "sites": [["La", "4a", 0, 0, 0], ["La", "4c", 0, 0.4192, 0.25], ["La", "8f", 0, 0.266, 0.6295], ["Bi", "4c", 0, 0.0999, 0.25], ["N", "4c", 0, 0.8317, 0.25], ["Se", "8f", 0, 0.3646, 0.0552]], "relaxed_in": "r²SCAN+rVV10", "before_relaxation": {"source": "a calculated one from the Alexandria database", "space_group": "Cmcm", "cell": {"a": 4.307, "b": 14.481, "c": 15.15}, "sites": [["La", "4a", 0, 0, 0], ["La", "4c", 0, 0.4176, 0.25], ["La", "8f", 0, 0.2658, 0.6297], ["Bi", "4c", 0, 0.099, 0.25], ["N", "4c", 0, 0.8301, 0.25], ["Se", "8f", 0, 0.3649, 0.0551]]}}, "notes_on_the_results": {"notes": ["Through its 4 Se, La1 shares edges with 4 La, and corners with 12 La (La–Se–La 93 to 175°). Through its 2 N and 2 Se, La2 shares edges with 4 La, and corners with 8 La (La–N/Se–La 96 to 168°). Through its 1 N and 3 Se, La3 shares edges with 5 La, and corners with 8 La (La–N/Se–La 89 to 175°). That count leaves out Bi.", "No lower state came from starting with parallel or opposed spins."], "on_the_method": {"known_error": "On compounds with a large volume per atom in our tests, it missed measured formation enthalpies by 0.06 eV per atom and volumes by 1.7% on average. Its competing phases and elements may have used any of our builds. Put on one zero, their energies agreed within 0.13 meV per atom in nine of ten, but about one magnetic run in fifty ended in another state."}}, "run_times": {"relaxation_and_ground_state": ["The learned potential PET-MAD, first guess at the structure, which DFT may not use (16 atoms): 10 s on 4 vCPUs (AMD EPYC).", "r²SCAN+rVV10 single point, 2 runs (16 atoms): 57 s (80 k-points, light settings) and 85 s (24 k-points, spin-polarised) on 4 vCPUs (Intel Xeon).", "r²SCAN+rVV10 single point, 10 runs: from 10 s (16 atoms, 80 k-points, spin-polarised, light settings) to 73 s (32 atoms, 48 k-points, spin-polarised, light settings) on 16 vCPUs, summing to 4.6 min.", "r²SCAN+rVV10 relaxation (16 atoms, 80 k-points, 5 steps): 17 s on 16 vCPUs (AMD EPYC).", "r²SCAN+rVV10 single point with band energies (16 atoms, 96 k-points, bands at 118 k-points): 21 s on 16 vCPUs (AMD EPYC).", "r²SCAN+rVV10 single point with density of states (16 atoms, 40 k-points, 320-point k-mesh for the density of states): 68 s on 16 vCPUs (Intel Xeon).", "r²SCAN+rVV10+SOC single point with density of states (16 atoms, 40 k-points, 320-point k-mesh for the density of states): 1.9 min on 16 vCPUs (Intel Xeon).", "Together these used 2.4 vCPU-hours."]}}